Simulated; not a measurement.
{"formula": "BaCa(CO3)2", "space_group": "C2/c", "property": "relaxed structure and formation energy", "method": {"name": "r²SCAN", "program": "dft", "known_error": "On oxides and halides in our tests, it missed measured formation enthalpies by 0.07 eV per atom and volumes by 1% on average. Its competing phases and elements may have used any of our builds. Put on one zero, their energies agreed within 0.13 meV per atom in nine of ten, but about one magnetic run in fifty ended in another state."}, "notes": ["A learned potential took the relaxation's first steps, and DFT finished it. No distortion of lower symmetry was looked for, except any that an order of spins or orbitals brings, so the crystal may be unstable against one.", "The hull is built from a list of measured and predicted phases of these elements, in the same method. Most of those were relaxed by a learned potential and then loosely by DFT, which in a few left the potential's cell as it was.", "A label such as O1 counts that element's sites, in the structure's order.", "The formation energy is relative to bcc Ba, fcc Ca, graphite and O₂ molecules.", "The gap in r²SCAN is typically 20 to 30% too narrow, by our tests."], "structure": {"cell": {"a": 8.407, "b": 10.066, "c": 6.781, "beta": 110.21}, "sites": [["Ba", "4e", 0, 0.145, 0.25], ["Ca", "4e", 0, 0.5958, 0.25], ["C", "8f", 0.2425, 0.3803, 0.2677], ["O", "8f", 0.0987, 0.3829, 0.116], ["O", "8f", 0.1714, 0.2274, 0.6838], ["O", "8f", 0.2078, 0.0135, 0.6215]], "relaxed_in": "r²SCAN", "before_relaxation": {"source": "a calculated one from the Alexandria database", "space_group": "C2/c", "cell": {"a": 8.523, "b": 10.212, "c": 6.878, "beta": 110.38}, "sites": [["Ba", "4e", 0, 0.1452, 0.25], ["Ca", "4e", 0, 0.5962, 0.25], ["C", "8f", 0.2428, 0.3798, 0.2657], ["O", "8f", 0.0987, 0.3829, 0.1149], ["O", "8f", 0.1726, 0.2279, 0.6852], ["O", "8f", 0.2059, 0.0142, 0.625]]}}, "values": {"formation_energy_eV_per_atom": -2.434, "energy_above_hull_meV_per_atom": 10, "cohesive_energy_eV_per_atom": 6.07, "band_gap_eV": 5.42, "gap_is_direct": false, "least_direct_gap_eV": 5.5, "density_g_per_cm3": 3.67, "volume_Å3_per_atom": 13.46, "magnetic_order": "none", "dimensions_of_bonding": 3, "is_polar": false, "nearest_neighbours_Å": {"C–O": 1.28, "Ca–O": 2.34, "Ba–O": 2.72}, "neighbours": {"Ba": "10 O at 2.72 to 2.94 Å", "Ca": "8 O at 2.34 to 2.57 Å", "C": "3 O (1 at 1.28 and 2 at 1.29 Å)", "O1": "1 C at 1.29 Å, 2 Ca at 2.34 and 2.57 Å and 1 Ba at 2.79 Å", "O2": "1 C at 1.28 Å, 1 Ca at 2.43 Å and 2 Ba at 2.91 and 2.94 Å", "O3": "1 C at 1.29 Å, 1 Ca at 2.55 Å and 2 Ba at 2.72 and 2.85 Å"}, "shortest_distances_of_other_pairs_Å": {"Ba–C": 3.1, "Ca–Ca": 3.9}, "lowest_mixture_of_other_formulas": [{"formula": "BaCO3", "space_group": "Pnma", "share_of_atoms": 0.5, "formation_energy_eV_per_atom": -2.45, "structure_is_from": "the Materials Project"}, {"formula": "CaCO3", "space_group": "R-3c", "share_of_atoms": 0.5, "formation_energy_eV_per_atom": -2.433, "structure_is_from": "the Materials Project"}], "energy_above_that_mixture_meV_per_atom": 8}, "measured": ["Measured on CaBa(CO3)2 (alstonite): density 3.72 g/cm³ (single crystal, natural, about 10% Sr on Ba site).", "Measured on BaCa(CO3)2 (barytocalcite, P21/m): density 3.66 g/cm³.", "Measured on CaBa(CO3)2 (alstonite): density 3.67 g/cm³ (single crystal).", "Measured on BaCaC2O6 (P21): volume 13.45 Å³/atom (diffraction)."], "notes_on_the_results": {"notes": ["Through its 10 O, Ba shares edges with 4 Ba, 5 Ca and 4 C, and corners with 2 Ca and 2 C. Through its 8 O, Ca shares edges with 5 Ba, 2 Ca and 2 C, and corners with 2 Ba and 4 C. Through its 3 O, C shares edges with 2 Ba and 1 Ca, and corners with 1 Ba and 2 Ca.", "The crystal lies 10 meV per atom above another structure of this formula, one from the Materials Project in space group P2_1/m. That structure has a formation energy of −2.445 eV per atom and 13.3 Å³ per atom, and is listed with 20 atoms in its primitive cell. On its own mesh of k-points, that structure's gap is 5.5 eV in r²SCAN.", "No moments survive from a start with parallel spins.", "The band gap is indirect, from the zone-boundary point k = (0, 1, 0) to a point near k = (0.57, 0, −0.47). The least direct gap lies at a point near k = (0.61, 0, −0.55). Here k is in the reciprocal axes of the conventional cell."]}, "run_times": {"relaxation_and_ground_state": ["The learned potential PET-MAD, first guess at the structure, which DFT may not use (20 atoms): 13 s on 4 vCPUs (AMD EPYC).", "r²SCAN single point (20 atoms, 45 k-points, spin-polarised): 15 s on 4 vCPUs (AMD EPYC).", "r²SCAN single point (20 atoms, 160 k-points): 9 s on 16 vCPUs (AMD EPYC).", "r²SCAN relaxation (20 atoms, 45 k-points, 5 steps): 10 s on 16 vCPUs (AMD EPYC).", "r²SCAN single point with band energies, 2 runs (20 atoms, 45 k-points): 8 s (bands at 28 k-points) and 13 s (bands at 90 k-points) on 16 vCPUs (AMD EPYC).", "r²SCAN single point with band energies (20 atoms, 45 k-points, bands at 11 k-points): 14 s on 4 vCPUs (AMD EPYC).", "Together these used 13 vCPU-minutes."]}}